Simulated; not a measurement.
{"formula": "CuN3", "space_group": "I4_1/amd", "property": "Bader charges", "method": {"name": "r²SCAN+rVV10, with Bader's analysis of the density", "program": "our DFT code", "known_error": "In our tests on over 100 crystals, our DFT code's and VASP's mean charges of an element differed by 0.01 e in the median, and by about 0.3 e at most, in perchlorates, where our DFT code's match a calculation with all the electrons."}, "notes": ["Sites are numbered by element in the order of the structure's list, and are given only where an element's atoms differ by 0.05 e or more.", "A Bader charge is not an oxidation state: in a salt it's usually smaller, and in an alloy it also counts how the atoms share the space.", "Our own script averages the atoms' charges, and gives any maximum of the density on a bond between two like atoms of a non-metal or metalloid to those atoms.", "The remaining notes are on the crystal's structure and ground state.", "r²SCAN makes azides too stable beside N₂. So an azide can seem stable though the real one would release energy by giving off N₂."], "caution": "The crystal's structure or ground state is in some doubt; see the notes after the results.", "structure": {"origin_choice": 2, "cell": {"a": 7.916, "c": 5.81}, "sites": [["Cu", "8c", 0, 0, 0], ["N", "8d", 0, 0, 0.5], ["N", "16h", 0, 0.0653, 0.6824]], "relaxed_in": "r²SCAN+rVV10", "starting_structure": "a calculated one from the Materials Project"}, "values": {"mean_charges_e": {"Cu": 0.83, "N": -0.28}, "charges_of_unlike_sites_e": {"N1": -0.18, "N2": -0.32}, "mean_basin_volumes_Å3": {"Cu": 12.1, "N": 11.1}}, "ground_state": {"method": "r²SCAN+rVV10", "program": "our DFT code", "energy_above_hull_meV_per_atom": 598, "magnetic_order": "none"}, "notes_on_the_results": {"notes": ["The remaining notes are on the crystal's structure and ground state.", "The crystal's relaxation began in space group I4_1/a with 16 atoms in the primitive cell, and ended within 0.03 Å of the higher symmetry of space group I4_1/amd.", "The crystal's strongest bonds, judged by their lengths, formed chains before its relaxation, and now form a three-dimensional network.", "At its size, the gap in r²SCAN+rVV10 is typically 20 to 40% too narrow, by our tests, and can be under half the real one."]}, "run_times": {"this_property": ["Our DFT code, r²SCAN+rVV10 single point with Bader charges (16 atoms, 256 k-points): 63 s on 4 vCPUs (Intel Xeon)."]}}